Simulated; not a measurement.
{"formula": "Zr4CO", "space_group": "P2/m", "property": "Bader charges", "method": {"name": "r²SCAN, with Bader's analysis of the density", "program": "our DFT code", "known_error": "In our tests on over 100 crystals, our DFT code's and VASP's mean charges of an element differed by 0.01 e in the median, and by about 0.3 e at most, in perchlorates, where our DFT code's match a calculation with all the electrons."}, "notes": ["Sites are numbered by element in the order of the structure's list, and are given only where an element's atoms differ by 0.05 e or more.", "A Bader charge is not an oxidation state: in a salt it's usually smaller, and in an alloy it also counts how the atoms share the space.", "Our own script averages the atoms' charges, and gives any maximum of the density on a bond between two like atoms of a non-metal or metalloid to those atoms.", "Electrons between the atoms, as in an electride, count as an atom's unless the density has a maximum there."], "caution": "The crystal's structure or ground state is in some doubt; see the notes after the results.", "structure": {"cell": {"a": 5.304, "b": 3.318, "c": 5.691, "beta": 90.81}, "sites": [["Zr", "2m", 0.2469, 0, 0.6775], ["Zr", "2n", 0.2464, 0.5, 0.167], ["C", "1a", 0, 0, 0], ["O", "1f", 0, 0.5, 0.5]], "relaxed_in": "r²SCAN", "starting_structure": "a calculated one from the Alexandria database"}, "values": {"mean_charges_e": {"Zr": 0.92, "C": -2.2, "O": -1.5}, "charges_of_unlike_sites_e": {"Zr1": 0.71, "Zr2": 1.14}, "mean_basin_volumes_Å3": {"Zr": 18.6, "C": 14.4, "O": 11.3}}, "ground_state": {"method": "r²SCAN", "program": "our DFT code", "energy_above_hull_meV_per_atom": 68, "magnetic_order": "ferromagnetic", "kind_of_order_is_decided_in_this_method": false}, "notes_on_the_results": {"notes": ["The remaining notes are on the crystal's structure and ground state.", "The magnetic order is undecided, since the lowest states are too close to rank with confidence. DFT often gives a metal weak moments that the real one lacks, so this one's may not be real."]}, "run_times": {"this_property": ["Our DFT code, r²SCAN single point with Bader charges (6 atoms, 900 k-points, spin-polarised): 29 s on 16 vCPUs (AMD EPYC)."]}}